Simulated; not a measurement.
{"formula": "Ca3Ag2Si4O14", "space_group": "C2/c", "property": "relaxed structure and formation energy", "method": {"name": "r²SCAN", "program": "dft", "known_error": "On oxides and halides in our tests, it missed measured formation enthalpies by 0.07 eV per atom and volumes by 1% on average. Its competing phases and elements may have used any of our builds. Put on one zero, their energies agreed within 0.13 meV per atom in nine of ten, but about one magnetic run in fifty ended in another state."}, "notes": ["The hull is built from a list of measured and predicted phases of these elements, in the same method. Most of those were relaxed by a learned potential and then loosely by DFT, which in a few left the potential's cell as it was.", "In our tests the cohesive energies of 22 transition metals missed by 0.4 eV per atom on average, and a compound carries its elements' errors in proportion.", "A label such as Ag1 counts that element's sites, in the structure's order.", "The formation energy is relative to fcc Ag, fcc Ca, diamond Si and O₂ molecules.", "Our list of phases has no other structure of this formula, so none was compared.", "The relaxed crystal is itself among the listed phases, one from the Materials Project.", "In our tests on oxides and fluorides of Cu or Ag that is beyond divalent, the gap in r²SCAN was typically 45 to 65% narrower than HSE06's, which may itself be too wide."], "values": {"formation_energy_eV_per_atom": -2.496, "energy_above_hull_meV_per_atom": 63, "cohesive_energy_eV_per_atom": 5.56, "band_gap_eV": 1.28, "gap_is_direct": false, "least_direct_gap_eV": 1.3, "density_g_per_cm3": 3.87, "volume_Å3_per_atom": 12.54, "magnetic_order": "none", "dimensions_of_bonding": 3, "is_polar": false, "nearest_neighbours_Å": {"Si–O": 1.59, "Ag–O": 1.96, "Ca–O": 2.3}, "neighbours": {"Ag1": "6 O (2 at 1.96, 2 at 2.04 and 2 at 2.52 Å) [AgO₆ octahedron, uneven bonds, angles 81 to 99°]", "Ag2": "6 O (2 at 1.98, 2 at 2.07 and 2 at 2.60 Å)", "Ca1": "6 O (2 at 2.31, 2 at 2.34 and 2 at 2.81 Å) [2 more O at 3.28 Å]", "Ca2": "7 O at 2.30 to 2.75 Å [1 more O at 3.28 Å]", "Si1 and Si2": "4 O at 1.59 to 1.67 Å [SiO₄ tetrahedron, angles 100 to 118°]", "O1": "1 Si at 1.62 Å, 1 Ag at 2.07 Å (Si–O–Ag 115°) and 1 Ca at 2.34 Å", "O2": "2 Ag at 1.96 and 1.98 Å (107° apart) and 1 Ca at 2.43 Å", "O3": "1 Si at 1.59 Å, 2 Ca at 2.31 and 2.43 Å and 1 Ag at 2.52 Å", "O4": "1 Si at 1.62 Å, 2 Ag at 2.04 and 2.60 Å and 1 Ca at 2.38 Å", "O5 and O7": "2 Si at 1.65 to 1.67 Å (124 to 126° apart) and 1 Ca at 2.70 to 2.75 Å", "O6": "1 Si at 1.60 Å and 3 Ca (1 at 2.30, 1 at 2.45 and 1 at 2.81 Å)"}, "shortest_distances_of_other_pairs_Å": {"Si–Si": 2.93, "Ag–Si": 3.13, "Ag–Ag": 3.16, "Ca–Si": 3.28, "Ag–Ca": 3.37, "Ca–Ca": 3.55}, "lowest_mixture_of_other_formulas": [{"formula": "CaSiO3", "space_group": "P-1", "share_of_atoms": 0.652, "formation_energy_eV_per_atom": -3.277, "structure_is_from": "the Materials Project"}, {"formula": "AgO", "space_group": "P2_1/c", "share_of_atoms": 0.174, "formation_energy_eV_per_atom": -0.156, "structure_is_from": "the Materials Project"}, {"formula": "SiO2", "space_group": "P3_221", "share_of_atoms": 0.13, "formation_energy_eV_per_atom": -3.021, "structure_is_from": "the Materials Project"}, {"formula": "O2", "space_group": "C2/m", "share_of_atoms": 0.043, "formation_energy_eV_per_atom": -0.028, "structure_is_from": "the Materials Project"}], "energy_above_that_mixture_meV_per_atom": 63}, "structure": {"cell": {"a": 16.921, "b": 7.84, "c": 10.272, "beta": 122.14}, "sites": [["Ag", "4a", 0, 0, 0], ["Ag", "4e", 0, 0.2342, 0.25], ["Ca", "4e", 0, 0.664, 0.25], ["Ca", "8f", 0.1987, 0.0446, 0.9694], ["Si", "8f", 0.1281, 0.3685, 0.1379], ["Si", "8f", 0.183, 0.2683, 0.6662], ["O", "8f", 0.0497, 0.4264, 0.1742], ["O", "8f", 0.0677, 0.047, 0.2215], ["O", "8f", 0.0982, 0.2407, 0.9983], ["O", "8f", 0.112, 0.1372, 0.5337], ["O", "8f", 0.1716, 0.4625, 0.5968], ["O", "8f", 0.1827, 0.2775, 0.8211], ["O", "8f", 0.2166, 0.2998, 0.306]], "relaxed_in": "r²SCAN", "before_relaxation": {"source": "a calculated one from the Materials Project", "space_group": "C2/c", "cell": {"a": 17.378, "b": 7.865, "c": 10.41, "beta": 121.96}, "sites": [["Ag", "4a", 0, 0, 0], ["Ag", "4e", 0, 0.2274, 0.25], ["Ca", "4e", 0, 0.6586, 0.25], ["Ca", "8f", 0.196, 0.0444, 0.9634], ["Si", "8f", 0.1276, 0.3576, 0.1402], ["Si", "8f", 0.186, 0.2777, 0.6708], ["O", "8f", 0.0529, 0.4213, 0.1806], ["O", "8f", 0.0659, 0.0364, 0.2219], ["O", "8f", 0.0921, 0.236, 0.9941], ["O", "8f", 0.1197, 0.1404, 0.5412], ["O", "8f", 0.1717, 0.4738, 0.601], ["O", "8f", 0.187, 0.2835, 0.8267], ["O", "8f", 0.213, 0.276, 0.3009]]}}, "notes_on_the_results": {"notes": ["DFT reaches this structure both by itself and after a learned potential has taken the relaxation's first steps. No distortion of lower symmetry was looked for, except any that an order of spins or orbitals brings, so the crystal may be unstable against one.", "Through its 6 O, Ag1 shares edges with 2 Ag and 2 Ca, and corners with 4 Ca and 4 Si. Through its 6 O, Ag2 shares edges with 2 Ag and 3 Ca, and corners with 4 Si. Through its 6 O, Ca1 shares edges with 1 Ag and 2 Ca, and corners with 2 Ag, 2 Ca (Ca–O–Ca 114°) and 6 Si. Through its 7 O, Ca2 shares edges with 2 Ag, 2 Ca and 1 Si, and corners with 1 Ag, 1 Ca and 6 Si. Through its 4 O, Si1 shares corners with 2 Ag, 5 Ca and 2 Si (Si–O–Si 124 to 126°). Through its 4 O, Si2 shares an edge with 1 Ca, and corners with 2 Ag, 4 Ca and 2 Si (Si–O–Si 124 to 126°).", "No lower state came from starting with parallel or opposed spins.", "The band gap is indirect, from the zone-boundary point k = (1, 0, 0) to Γ. The least direct gap lies at Γ. Here k is in the reciprocal axes of the conventional cell."]}, "run_times": {"relaxation_and_ground_state": ["The learned potential PET-MAD, first guess at the structure, which DFT may not use (46 atoms): 22 s on 4 vCPUs (AMD EPYC).", "r²SCAN single point, 4 runs (46 atoms): from 18 s (72 k-points) to 29 s (24 k-points, spin-polarised) on 16 vCPUs, summing to 91 s.", "r²SCAN single point (46 atoms, 16 k-points, light settings): 40 s on 4 vCPUs (Intel Xeon).", "r²SCAN relaxation, 2 runs (46 atoms, 24 k-points): 17 s (6 steps) and 28 s (7 steps) on 16 vCPUs.", "r²SCAN single point with band energies, 2 runs (46 atoms, 24 k-points): 36 s (bands at 18 k-points) and 49 s (bands at 46 k-points) on 16 vCPUs (Intel Xeon).", "Together these used 63 vCPU-minutes."]}}